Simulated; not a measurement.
{"formula": "BiSeI", "space_group": "Pnma", "property": "relaxed structure and ground state", "method": {"name": "PBEsol", "program": "VASP 6.6.1", "in_general": "The crystal is relaxed with density functional theory in VASP, a plane-wave PAW code, using PBEsol, a GGA functional, with spin. DFT starts from a learned potential's guess (PET-MAD or PET-OMat) where that lies near the starting structure, and from the starting structure too where the guess goes far. A few collinear magnetic orders are tried wherever a moment survives, and the relaxation keeps the starting symmetry unless such an order lowers it. All this is at 0 K, for perfectly ordered crystals, without zero-point energy, spin–orbit coupling, a Hubbard U or long-range dispersion forces. VASP gives the energies, forces and stresses, and our own optimiser moves the atoms and the cell, with the stress corrected for the finite cutoff.", "caveats": ["Spin–orbit coupling, which is left out, may narrow or close this gap. In our tests on 266 insulators with bismuth, pooled over methods from PBE and r²SCAN to hybrids and G₀W₀, it took 0.45 eV off the gap in the median, and up to 1.7."]}, "values": {"volume_Å3_per_atom": 32.01, "density_g_per_cm3": 7.17, "formation_energy_eV_per_atom": -0.409, "band_gap_eV": 1.41, "least_direct_gap_eV": 1.43, "magnetic_order": "none"}, "structure": {"cell": {"a": 8.628, "b": 4.185, "c": 10.638}, "sites": [["Bi", "4c", 0.1295, 0.25, 0.1286], ["Se", "4c", 0.3273, 0.25, 0.4503], ["I", "4c", 0.0201, 0.25, 0.6749]], "relaxed_in": "PBEsol", "starting_structure": "a measured one from the Crystallography Open Database", "before_relaxation": {"space_group": "Pnma", "cell": {"a": 8.697, "b": 4.221, "c": 10.574}, "sites": [["Bi", "4c", 0.1285, 0.25, 0.1275], ["Se", "4c", 0.3306, 0.25, 0.4485], ["I", "4c", 0.0149, 0.25, 0.6718]]}}, "measured": ["Measured at an unlisted temperature: a = 8.697 Å, b = 4.221 Å and c = 10.574 Å (Braun and DiSalvo, Acta Crystallographica C, 2000; COD 2010577). The relaxed volume is 1.0% smaller. In the measured cell, the relaxed fractional coordinates put every atom within 0.06 Å of its measured place."], "notes_on_the_results": {"notes": ["Relaxed BiSeI: space group Pnma, 12 atoms in the primitive cell, 32.01 Å³ per atom, 7.17 g/cm³", "Neighbours: Bi has 3 Se (1 at 2.74 and 2 at 2.85 Å) and 4 I (2 at 3.23 and 2 at 3.71 Å). Se has 3 Bi (1 at 2.74 and 2 at 2.85 Å). I has 4 Bi (2 at 3.23 and 2 at 3.71 Å, the nearest two 81° apart).", "The strongest bonds, judged by their lengths, form chains, and the shortest contact between those is Se–I at 3.57 Å.", "Formation energy: −0.409 eV per atom, from rhombohedral Bi (space group R-3m), trigonal Se (space group P3_121) and solid I₂ (space group Cmce).", "Magnetism: no moments survive from a start with parallel spins.", "Band gap (PBEsol): 1.41 eV, indirect, from a point near k = (0.07, 0, 0.41) to a point near k = (0.3, 0, 0.37). At their nearest, the two edges' k-points lie 0.16 Å⁻¹ apart. The least direct gap is 1.43 eV, at a point near k = (0.28, 0, 0.35). Spin–orbit coupling, which is left out, may narrow or close this gap. In our tests on 266 insulators with bismuth, pooled over methods from PBE and r²SCAN to hybrids and G₀W₀, it took 0.45 eV off the gap in the median, and up to 1.7. Here k is in the reciprocal axes of the conventional cell."]}, "run_times": {"this_calculation": ["VASP, PBEsol single point (12 atoms, 12 k-points, spin-polarised, light settings): 3.0 min on 16 vCPUs (AMD EPYC).", "The learned potential PET-OMat, finite-difference Hessian to precondition DFT's relaxation, 2 runs (12 atoms): 8 to 10 s each on 4 vCPUs (AMD EPYC).", "VASP, PBEsol relaxation, 2 runs (12 atoms): 2.5 min (60 k-points, 3 steps) and 2.9 min (12 k-points, 6 steps) on 16 vCPUs.", "VASP, PBEsol single point with band energies (12 atoms, 36 k-points, bands at 143 k-points): 4.8 min on 16 vCPUs (Intel Xeon).", "Together these used 3.5 vCPU-hours."]}}